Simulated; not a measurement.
{"formula": "LaPdScS3", "space_group": "P2_1/m", "property": "relaxed structure and formation energy", "method": {"name": "r²SCAN", "program": "dft", "known_error": "On compounds other than oxides and halides in our tests, it missed measured formation enthalpies by 0.06 eV per atom and volumes by 1.6% on average. Its competing phases and elements may have used any of our builds. Put on one zero, their energies agreed within 0.13 meV per atom in nine of ten, but about one magnetic run in fifty ended in another state."}, "notes": ["The hull is built from a list of measured and predicted phases of these elements, in the same method. Most of those were relaxed by a learned potential and then loosely by DFT, which in a few left the potential's cell as it was.", "In our tests the cohesive energies of 22 transition metals missed by 0.4 eV per atom on average, and a compound carries its elements' errors in proportion.", "A label such as S1 counts that element's sites, in the structure's order.", "Our list of phases has no other structure of this formula, so none was compared."], "caution": "Some of these results are doubtful; see the notes after them.", "structure": {"cell": {"a": 7.553, "b": 3.87, "c": 8.696, "beta": 106.8}, "sites": [["La", "2e", 0.2245, 0.25, 0.2601], ["Pd", "2e", 0.1279, 0.25, 0.5739], ["Sc", "2e", 0.6892, 0.25, 0.1739], ["S", "2e", 0.0855, 0.25, 0.8549], ["S", "2e", 0.5639, 0.25, 0.863], ["S", "2e", 0.6947, 0.25, 0.4673]], "relaxed_in": "r²SCAN", "before_relaxation": {"source": "a calculated one from the Alexandria database", "space_group": "P2_1/m", "cell": {"a": 7.492, "b": 3.857, "c": 8.766, "beta": 105.48}, "sites": [["La", "2e", 0.219, 0.25, 0.2665], ["Pd", "2e", 0.1235, 0.25, 0.5891], ["Sc", "2e", 0.6859, 0.25, 0.1706], ["S", "2e", 0.0846, 0.25, 0.8609], ["S", "2e", 0.5677, 0.25, 0.8615], ["S", "2e", 0.6995, 0.25, 0.4672]]}}, "values": {"formation_energy_eV_per_atom": -1.924, "energy_above_hull_meV_per_atom": 70, "cohesive_energy_eV_per_atom": 5.41, "band_gap_eV": 0.0, "states_at_fermi_level_per_eV_per_atom": 0.1, "unenhanced_sommerfeld_coefficient_mJ_per_K2_per_mol_of_atoms": 0.23, "density_g_per_cm3": 5.28, "volume_Å3_per_atom": 20.27, "magnetic_order": "none", "dimensions_of_bonding": 3, "is_polar": false, "nearest_neighbours_Å": {"Pd–S": 2.44, "Sc–S": 2.54, "La–S": 2.9}, "neighbours": {"La": "8 S (6 at 2.90 to 2.98 and 2 at 3.37 to 3.49 Å), 1 Pd at 3.02 Å, 2 Sc at 3.79 and 3.89 Å and 2 La at 3.87 Å [2 more Pd at 3.89 Å]", "Pd": "4 S (2 at 2.44, 1 at 2.55 and 1 at 3.13 Å), 2 Pd at 2.77 Å, 2 Sc at 2.95 Å and 1 La at 3.02 Å [1 more S at 3.52 Å]", "Sc": "6 S at 2.54 to 2.67 Å, 2 Pd at 2.95 Å and 2 La at 3.79 and 3.89 Å [ScS₆ octahedron, angles 81 to 106°]", "S1": "1 Pd at 2.55 Å, 2 Sc at 2.64 Å and 3 La (2 at 2.98 and 1 at 3.37 Å)", "S2": "3 Sc (1 at 2.59 and 2 at 2.67 Å) and 2 La at 2.90 Å", "S3": "3 Pd (2 at 2.44 and 1 at 3.13 Å), 1 Sc at 2.54 Å and 3 La (2 at 2.98 and 1 at 3.49 Å)"}, "shortest_distances_of_other_pairs_Å": {"Sc–Sc": 3.87}, "lowest_mixture_of_other_formulas": [{"formula": "LaScS3", "space_group": "Pnma", "share_of_atoms": 0.833, "formation_energy_eV_per_atom": -2.393, "structure_is_from": "the Materials Project"}, {"formula": "Pd", "share_of_atoms": 0.167}], "energy_above_that_mixture_meV_per_atom": 70}, "notes_on_the_results": {"notes": ["DFT reaches this structure both by itself and after a learned potential has taken the relaxation's first steps. No distortion of lower symmetry was looked for, except any that an order of spins or orbitals brings, so the crystal may be unstable against one.", "The states at the Fermi level are averaged over about 0.1 eV. Its bands overlap so little that this average may be what gives it most of them, so they and the Sommerfeld coefficient are only rough.", "Through its 8 S, La shares faces with 2 La and 1 Sc, edges with 4 La, 3 Pd and 3 Sc, and corners with 6 Pd and 6 Sc. Through its 4 S, Pd shares edges with 3 La, 2 Pd and 2 Sc, and corners with 6 La, 2 Pd (Pd–S–Pd 105°) and 1 Sc. Through its 6 S, Sc shares a face with 1 La, edges with 3 La, 2 Pd and 4 Sc, and corners with 6 La and 1 Pd.", "The formation energy is relative to double hcp La, fcc Pd (ferromagnetic in r²SCAN, unlike the real metal; the moments lower that metal by about 10 meV per Pd atom), hcp Sc (ferromagnetic in r²SCAN, unlike the real metal; the moments lower that metal by about 40 meV per Sc atom) and orthorhombic S₈.", "No lower state came from starting with parallel spins.", "It has no gap, as the valence and conduction bands overlap, by at least 0.19 eV.", "Its bands, in r²SCAN, touch or overlap only slightly, and that functional can close a real gap."]}, "run_times": {"relaxation_and_ground_state": ["The learned potential PET-MAD, first guess at the structure, which DFT may not use (12 atoms): 12 s on 4 vCPUs (AMD EPYC).", "r²SCAN single point, 3 runs (12 atoms): from 12 s to 18 s (both of those: 36 k-points, spin-polarised) on 4 vCPUs (AMD EPYC), summing to 45 s.", "r²SCAN single point, 3 runs (12 atoms): from 8 s (144 k-points, spin-polarised, light settings) to 12 s (360 k-points) on 16 vCPUs (AMD EPYC), summing to 30 s.", "r²SCAN relaxation, 2 runs (12 atoms): 13 s (60 k-points, 7 steps) and 32 s (160 k-points, 11 steps) on 16 vCPUs (AMD EPYC).", "r²SCAN single point with band energies, 3 runs (12 atoms, 192 k-points): from 9 s (bands at 16 k-points) to 15 s (bands at 261 k-points) on 16 vCPUs (AMD EPYC), summing to 34 s.", "Together these used 33 vCPU-minutes."]}}